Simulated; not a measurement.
{"material": "amorphous Si₆₄Al₃₆ oxynitride with 10% N", "family": "silicate glasses and oxynitrides", "design": {"base": "Al", "second": "Si", "second_percent": 64, "third": null, "third_percent": 0, "fourth": null, "fourth_percent": 0, "nitrogen": 10}, "nominal_atomic_percent": {"Al": 13.17, "N": 6.34, "O": 57.07, "Si": 23.41}, "method": "One cell of this glass, which learned potentials quenched from the melt and DFT then relaxed. One cell's values scatter about the glass's. Springs kept the hot anions from pairing. So fast a quench leaves more disorder than a real glass has, and the composition may really crystallise or unmix. VASP then calculated the cells in r²SCAN+rVV10 at one k-point, without spin. A cell counts as relaxed if no force is over 0.15 eV/Å. A learned potential proposes how the ions follow a strain or a field, and directions in which it slides are pinned. That can leave one cell's modulus a fifth too high. The moduli are Voigt's averages, an upper bound. Neighbours are counted within 1.32 times the cation's usual distance to its three nearest anions, and their means are over the cations. The mean bond length averages each kind of bond's median. The formation energy is from the elements' crystals and molecules, whose runs had their own cutoff and k-meshes, with no correction. The electrons' responses are plain r²SCAN's. The spectrum is of independent electrons on a finer mesh, with the empty bands raised by HSE06's shift. Tauc's line is fitted where α is 30,000 to 200,000 per cm, and no gap is given where it ends well below the cells' lowest transitions. The index is at 633 nm, from ε∞ in a finite field, with that spectrum's dispersion.", "check_against_measurements": {"summary": "Against measurements on dense films and bulk glasses of oxides and oxynitrides, this method's mean error, and its root-mean-square error in a change, were: density 1% low and 5% (45 cases); Young's modulus 18% low and 21% (29 cases); index 1% high and 3% (34 cases); dielectric constant κ 3% low and 37% (76 cases); Tauc gap 13% low and 23% (31 cases, and 1 with no value). Over amorphous materials of all sorts, they were 1% high and 2% for 50 bond lengths, and 1% high and 13% for 53 coordination numbers. No formation energy or thermal conductivity was compared.", "properties": {"density": {"bar": "met", "least_change_taken_as_resolved": "12%"}, "Young's modulus": {"bar": "missed, with an error in a change of 21% (23% among films), against a bar of 11% and 64% for predicting no change", "least_change_taken_as_resolved": "26%"}, "refractive index": {"bar": "missed, with an error in a change of 4.1% among films, against a bar of 3.5% and 19% for predicting no change", "least_change_taken_as_resolved": "7%"}, "dielectric constant κ": {"bar": "missed, with an error in a change of 37% (45% among films), against a bar of 15% and 90% for predicting no change", "least_change_taken_as_resolved": "57%"}, "Tauc gap": {"bar": "missed, with an error in a change of 23%, against a bar of 9% and 39% for predicting no change", "least_change_taken_as_resolved": "26%"}, "mean bond length": {"bar": "missed, with an error in a change of 2.7% among films, against a bar of 2% and 22% for predicting no change", "least_change_taken_as_resolved": "4%"}, "mean coordination number": {"bar": "missed, with an error in a change of 13% (15% among films), against a bar of 10% and 69% for predicting no change", "least_change_taken_as_resolved": "17%"}}}, "atoms_in_the_cell": {"Al": 13, "N": 7, "O": 57, "Si": 24}, "density_g_per_cm3": 2.53, "youngs_modulus_gpa": 91.279, "mean_coordination": 4.054, "mean_bond_length_angstrom": 1.693, "formation_energy_ev_per_atom": -2.756, "static_dielectric_constant": 5.416, "refractive_index": 1.583, "tauc_gap_ev": 5.946, "bulk_modulus_gpa": 58.918, "shear_modulus_gpa": 36.753, "electronic_dielectric_constant": 2.47, "hse06_gap_between_levels_at_gamma_ev": 4.577, "failures": [], "structure_from_the_learned_potential": {"cubic_cell_side_angstrom": 11.056, "positions_angstrom": {"Al": [[4.681, 9.893, 2.399], [0.221, 3.468, 8.232], [1.14, 6.222, 3.632], [1.183, 2.889, 2.749], [5.479, 8.615, 4.915], [4.413, 7.397, 8.115], [4.868, 8.023, 10.915], [1.406, 0.823, 9.144], [9.006, 9.822, 5.626], [0.855, 4.785, 0.187], [1.556, 9.116, 10.291], [7.484, 7.307, 9.243], [7.419, 8.281, 1.143]], "N": [[6.953, 2.835, 9.151], [1.493, 2.105, 7.913], [2.361, 6.226, 5.05], [2.905, 9.636, 2.777], [4.581, 7.972, 6.328], [2.574, 7.109, 7.627], [5.436, 10.171, 4.003]], "O": [[5.61, 1.13, 5.88], [0.283, 5.866, 8.86], [7.463, 8.949, 8.669], [9.87, 9.029, 6.939], [5.382, 7.354, 3.7], [9.595, 3.221, 7.966], [0.312, 1.128, 10.483], [4.789, 4.203, 9.907], [0.306, 3.342, 1.242], [4.165, 2.975, 7.809], [4.883, 8.82, 9.196], [0.023, 2.066, 3.69], [2.535, 4.884, 0.063], [8.584, 6.55, 7.034], [6.621, 5.974, 5.389], [5.973, 11.051, 8.052], [2.139, 10.399, 9.364], [10.957, 6.186, 0.329], [7.334, 10.088, 6.027], [0.264, 3.651, 9.982], [9.011, 6.727, 9.709], [1.794, 4.439, 3.431], [0.748, 9.362, 0.932], [5.583, 8.837, 1.344], [7.923, 1.488, 6.995], [6.89, 1.63, 0.541], [4.673, 0.525, 1.371], [0.839, 10.687, 4.151], [8.104, 7.377, 2.498], [3.207, 0.158, 5.075], [0.223, 8.25, 9.676], [2.574, 2.064, 2.118], [6.657, 7.464, 10.795], [4.717, 1.746, 3.653], [0.066, 6.671, 6.471], [4.147, 6.675, 9.869], [7.376, 4.152, 6.943], [6.207, 10.473, 10.519], [2.852, 3.361, 5.604], [4.947, 3.207, 1.566], [2.96, 8.495, 0.307], [6.565, 5.03, 2.898], [1.731, 7.177, 2.321], [2.126, 8.805, 5.313], [10.351, 8.691, 2.849], [10.448, 6.202, 3.597], [6.3, 6.413, 8.098], [1.547, 4.496, 7.417], [9.092, 7.983, 4.924], [8.874, 9.301, 0.76], [4.708, 1.601, 10.028], [9.446, 0.083, 4.639], [7.151, 4.203, 0.506], [4.479, 4.809, 4.217], [9.147, 2.576, 10.921], [4.902, 5.675, 0.99], [10.282, 0.137, 2.099]], "Si": [[10.564, 6.847, 9.959], [7.574, 2.851, 10.778], [6.77, 0.388, 6.698], [3.997, 5.314, 10.728], [1.21, 6.17, 7.555], [2.943, 4.702, 4.667], [5.169, 2.878, 9.107], [7.18, 5.744, 6.859], [9.453, 7.439, 3.357], [10.736, 2.492, 10.994], [6.191, 9.81, 9.028], [2.638, 3.101, 7.19], [10.645, 0.526, 3.677], [5.735, 5.834, 4.043], [5.931, 4.512, 1.524], [2.089, 8.604, 1.744], [10.22, 9.66, 1.562], [4.757, 0.495, 4.681], [4.145, 1.967, 2.197], [2.949, 7.564, 5.987], [5.632, 0.786, 0.029], [8.031, 2.917, 7.765], [9.746, 7.515, 6.44], [2.293, 10.082, 4.333]]}}, "structure_relaxed_by_dft": {"cubic_cell_side_angstrom": 11.012, "positions_angstrom": {"Al": [[4.611, 9.866, 2.409], [0.27, 3.561, 8.241], [1.134, 6.224, 3.645], [1.166, 2.868, 2.815], [5.606, 8.738, 5.038], [4.337, 7.405, 8.117], [4.805, 7.942, 10.914], [1.448, 0.841, 9.1], [8.865, 9.744, 5.54], [0.886, 4.722, 0.285], [1.538, 9.023, 10.165], [7.426, 7.219, 9.228], [7.342, 8.282, 1.128]], "N": [[6.968, 2.76, 9.133], [1.539, 2.154, 7.903], [2.372, 6.243, 5.054], [2.811, 9.656, 2.727], [4.603, 7.994, 6.362], [2.526, 7.155, 7.608], [5.334, 10.206, 4.0]], "O": [[5.536, 1.137, 5.905], [0.182, 5.717, 8.673], [7.403, 8.858, 8.631], [9.735, 8.999, 6.867], [5.577, 7.454, 3.805], [9.625, 3.088, 8.007], [0.374, 1.103, 10.464], [4.826, 4.161, 9.908], [0.302, 3.294, 1.303], [4.212, 3.001, 7.768], [4.83, 8.786, 9.233], [11.009, 2.041, 3.749], [2.559, 4.822, 0.124], [8.575, 6.457, 6.949], [6.537, 5.793, 5.432], [5.908, 10.95, 8.034], [2.103, 10.326, 9.25], [10.942, 6.12, 0.271], [7.142, 9.931, 5.942], [0.323, 3.627, 10.0], [8.953, 6.625, 9.656], [1.757, 4.445, 3.447], [0.692, 9.299, 0.838], [5.51, 8.807, 1.357], [7.908, 1.349, 6.988], [6.862, 1.643, 0.599], [4.645, 0.559, 1.395], [0.726, 10.592, 4.198], [8.076, 7.334, 2.411], [3.106, 0.309, 4.97], [0.251, 8.097, 9.527], [2.573, 2.079, 2.177], [6.602, 7.429, 10.765], [4.765, 1.865, 3.658], [0.077, 6.706, 6.357], [4.099, 6.618, 9.809], [7.448, 4.033, 6.922], [6.236, 10.443, 10.51], [2.94, 3.382, 5.553], [4.93, 3.263, 1.541], [2.917, 8.435, 0.281], [6.596, 5.072, 2.883], [1.702, 7.157, 2.308], [2.176, 8.835, 5.296], [10.297, 8.667, 2.797], [10.402, 6.176, 3.569], [6.322, 6.28, 8.111], [1.628, 4.515, 7.339], [8.997, 7.943, 4.847], [8.784, 9.307, 0.733], [4.694, 1.574, 9.99], [9.261, 0.052, 4.542], [7.163, 4.213, 0.499], [4.445, 4.913, 4.052], [9.14, 2.53, 10.909], [4.909, 5.718, 0.979], [10.254, 0.155, 2.068]], "Si": [[10.515, 6.718, 9.845], [7.573, 2.832, 10.765], [6.679, 0.334, 6.68], [4.0, 5.269, 10.692], [1.208, 6.165, 7.44], [2.961, 4.73, 4.624], [5.19, 2.85, 9.074], [7.179, 5.617, 6.865], [9.404, 7.402, 3.287], [10.727, 2.454, 10.981], [6.155, 9.738, 9.041], [2.681, 3.115, 7.142], [10.535, 0.51, 3.671], [5.764, 5.881, 4.033], [5.946, 4.55, 1.518], [2.029, 8.586, 1.706], [10.153, 9.64, 1.507], [4.689, 0.589, 4.652], [4.152, 2.025, 2.205], [2.982, 7.595, 5.978], [5.62, 0.788, 0.061], [8.067, 2.797, 7.761], [9.675, 7.478, 6.364], [2.24, 10.102, 4.298]]}}, "run_times": ["melt and quench on the learned potential PET-MAD-S 1.6 (with VASP's single points, to correct its pressure), 6 runs (96 to 101 atoms): 5,903 to 10,333 s each on 4 vCPUs (AMD EPYC).", "r²SCAN+rVV10 relaxation in VASP, 6 runs (96 to 101 atoms): 230 to 440 s each on 16 vCPUs (AMD EPYC, Intel Xeon).", "r²SCAN response to a field in VASP, 4 runs (96 to 101 atoms): 594 to 1,672 s each on 16 vCPUs (AMD EPYC, Intel Xeon).", "r²SCAN+rVV10 force constants in VASP, 4 runs (96 to 101 atoms): 362 to 1,010 s each on 16 vCPUs (AMD EPYC, Intel Xeon).", "r²SCAN+rVV10 elastic constants in VASP, 6 runs (96 to 101 atoms): 547 to 1,157 s each on 16 vCPUs (AMD EPYC, Intel Xeon).", "HSE06 levels in VASP, 4 runs (96 to 101 atoms): 84 to 161 s each on 16 vCPUs (AMD EPYC, Intel Xeon).", "r²SCAN optical spectrum in VASP, 4 runs (96 to 101 atoms): 323 to 688 s each on 16 vCPUs (AMD EPYC, Intel Xeon)."]}